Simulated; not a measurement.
{"formula": "BaYCu2O5", "space_group": "P4/mmm", "property": "magnetic ground state among collinear orders", "method": {"name": "r²SCAN", "program": "dft", "known_error": "On oxides and halides that come out as metals without a U in our tests, it told rightly whether a magnet has a net moment or is an antiferromagnet in 25 of 44, and gave moments to 32 of 38 that have no magnetic order. Its competing phases and elements may have used any of our builds. Put on one zero, their energies agreed within 0.13 meV per atom in nine of ten, but about one magnetic run in fifty ended in another state."}, "notes": ["The moments are spins alone, and a site's is that within a sphere whose radius is about 0.4 of its atom's shortest bond.", "A label such as O1 counts that element's sites, in the structure's order.", "Without a U, r²SCAN can turn an insulating oxide or halide with moments into a metal.", "r²SCAN can give a metal moments that are too large, or that the real one lacks, and can choose the wrong order."], "caution": "Some of these results are doubtful; see the notes after them.", "structure": {"cell": {"a": 3.86, "c": 7.473}, "sites": [["Ba", "1a", 0, 0, 0], ["Y", "1b", 0, 0, 0.5], ["Cu", "2h", 0.5, 0.5, 0.2682], ["O", "1c", 0.5, 0.5, 0], ["O", "4i", 0, 0.5, 0.3111]], "relaxed_in": "r²SCAN", "starting_structure": "a calculated one from the Alexandria database"}, "values": {"magnetic_order": "antiferromagnetic", "kind_of_order_is_decided_in_this_method": true, "net_moment_μB_per_formula_unit": 0.0, "site_moments_μB": {"Cu": [0.64, -0.64], "O1": [0.28, -0.28]}, "list_of_orders": [{"order": "the ground state's order (spins opposed in all of the Cu–Cu pairs at 3.49 Å, all at 3.85 Å and none at 4.03 Å)", "energy_meV_per_magnetic_atom": -69}, {"order": "spins opposed in none of the Cu–Cu pairs at 3.49 Å, all at 3.85 Å and none at 4.03 Å", "energy_meV_per_magnetic_atom": -59}, {"order": "spins opposed in all of the Cu–Cu pairs at 3.49 Å, half at 3.85 Å and none at 4.03 Å (0.4 μB on Cu)", "energy_meV_per_magnetic_atom": -15.8}, {"order": "parallel spins (0.2 to 0.7 μB on Cu)", "energy_meV_per_magnetic_atom": -10.8}, {"order": "parallel spins (0.4 μB on Cu)", "energy_meV_per_magnetic_atom": 0}, {"order": "spins opposed in none of the Cu–Cu pairs at 3.49 Å, all at 3.85 Å and all at 4.03 Å (0.5 μB on Cu)", "energy_meV_per_magnetic_atom": 10.4}]}, "ground_state": {"method": "r²SCAN", "program": "dft", "energy_above_hull_meV_per_atom": 23}, "notes_on_the_results": {"notes": ["By their coarse meshes of k-points, the list's energies can be several meV off.", "Spins are opposed in all of the Cu–Cu pairs at 3.46 Å and in all at 3.86 Å. The spins form (111) layers 1.2 to 1.4 Å apart, two up and two down. The pairs that O bridges at over 140° are Cu–O–Cu at 3.86 Å (161°), all opposed; and Cu–O–Cu at 4.01 Å (180°), all parallel.", "This is the lowest state found from 13 collinear starts. The list's distances and energies, per Cu, are from rougher runs with fewer k-points, on the structure relaxed from parallel spins. With the two compared states relaxed and with the full k-points, this state lies 51 meV per Cu below parallel spins. The list leaves out further states, from −9.9 up.", "The Cu ions lie on a symmetry axis and, by a rough count from the net moment, may have their d level partly filled, and no run started from a Jahn–Teller distortion that alternates from ion to ion. So r²SCAN could have missed a gap that needs such a distortion, or an order of the orbitals or charges."]}}